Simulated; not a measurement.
{"formula": "YCo4B4", "space_group": "P4_2/n", "property": "electric field gradients and quadrupole couplings", "method": {"name": "r²SCAN", "program": "dft", "known_error": "In our tests on 74 crystals, none a known magnet or with a U, 83 quadrupole couplings lay typically 10% from the measured ones, but small ones can be far off, and in four salts with nearly degenerate d orbitals Fe's Mössbauer splittings were mostly 1.6 to 3 times too large."}, "notes": ["The gradients are for atoms at rest. Vzz is the tensor's principal value of largest size. A coupling is the size of eQVzz/h, for the isotope's tabulated quadrupole moment Q (Stone, IAEA, INDC(NDS)-0833, 2021)."], "caution": "Some of these results are doubtful; see the notes after them.", "values": {"sites": {"Y": {"Vzz_1e21_V_per_m2": 12.7, "asymmetry": 0.03}, "Co": {"Vzz_1e21_V_per_m2": 2.06, "asymmetry": 0.81, "isotope": "59Co", "quadrupole_coupling_size_MHz": 20.9, "highest_NQR_line_MHz": 4.17}, "B": {"Vzz_1e21_V_per_m2": 1.23, "asymmetry": 0.47, "Vzz_axis": "at right angles to c", "isotope": "11B", "quadrupole_coupling_size_MHz": 1.2, "highest_NQR_line_MHz": 0.623}}}, "structure": {"origin_choice": 2, "cell": {"a": 6.905, "c": 3.779}, "sites": [["Y", "2a", 0.25, 0.25, 0.25], ["Co", "8g", 0.1086, 0.6321, 0.1416], ["B", "8g", 0.0486, 0.9123, 0.1453]], "relaxed_in": "r²SCAN", "starting_structure": "a calculated one from the Open Quantum Materials Database"}, "ground_state": {"method": "r²SCAN", "program": "dft", "energy_above_hull_meV_per_atom": 0, "magnetic_order": "antiferromagnetic", "kind_of_order_is_decided_in_this_method": false}, "notes_on_the_results": {"notes": ["By Löwdin's projections, B's p orbital along the axis of Vzz holds 0.83 electrons, and the two across it 0.94 each on average. These counts move charge from anions to cations, so they compare only between sites with like neighbours, and to about 0.03 electron. In our tests an imbalance of under 0.2 electron followed the gradient poorly.", "At Y and Co, a coarser mesh of k-points may change the gradient by up to a quarter, or by 0.04 × 10²¹ V/m² where it is small.", "The gradients are those of the magnetic state, whose order, uneven filling of the orbitals or slight distortion can give a site a gradient or an asymmetry that the structure's symmetry forbids. Where it makes a site's atoms differ, the largest is given. Vzz runs from +1.95 to +2.06 at Co. An NQR line leaves out the hyperfine field of that order, which would split it.", "Where the asymmetry is near 1, Vzz's sign and axis say little.", "The remaining notes are on the crystal's structure and ground state.", "Learned potentials relaxed some other structures of this formula and put them higher, and DFT didn't calculate them, so one may still be lower.", "The magnetic order is undecided, since the lowest states are too close to rank with confidence. DFT often gives a metal weak moments that the real one lacks, so this one's may not be real."]}, "run_times": {"this_property": ["r²SCAN single point with electric field gradients, 2 runs (18 atoms, spin-polarised): 4.6 min (450 k-points) and 10 min (1,078 k-points) on 16 vCPUs (AMD EPYC).", "r²SCAN single point (18 atoms, 450 k-points, spin-polarised): 5.4 min on 16 vCPUs (AMD EPYC).", "Together these used 5.3 vCPU-hours."]}}